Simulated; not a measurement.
{"formula": "Ba(BF4)2", "space_group": "C2/m", "property": "point defect", "of": {"defect": "Fe on Ba's site"}, "method": {"name": "r²SCAN supercell at one k-point, searched from several starting structures in PBEsol, corrected for its size, and set against HSE06's band edges", "program": "VASP 6.6.1, with our DFT code for the band edges and the permittivity, and pydefect 0.10.1 for the correction", "known_error": "Twenty-nine levels of Ti to Cu, nearly all in tetrahedral semiconductors, were 0.2 eV from measured ones on average, but both in gaps of over 3.5 eV were 0.8 too high; formation energies were 0.5 eV off for Schottky and Frenkel pairs, nearly all in halides, and a like calculation of neutral oxygen vacancies was 0.8 eV off."}, "notes": ["Charges from +2 to −4 were calculated, in a supercell of 55 atoms whose images lie 9.5 Å apart. There, at one mean-value k-point, away from Γ, VASP relaxed 25 defect structures with PBEsol, and then, with r²SCAN, the best at each charge that the defect held. A relaxation stops, often at its first step in the second functional, once it is predicted to gain under 4 meV more in the first or 8 meV in the second, and that gain is counted. One that runs out of steps may have up to 50 meV left. The size correction (after Kumagai and Oba) uses a static permittivity of 5.1 to 7.6 by axis.", "An electron that might trap itself beside it wasn't sought. Only the nearest neighbours are listed, so longer bonds may be left out.", "The remaining notes are on the crystal's structure and ground state.", "The gap of a halide in r²SCAN is typically 25 to 35% too narrow, by our tests."], "caution": "Some of these results are doubtful; see the notes after them.", "values": {"stable_charges": null, "transition_levels": null, "formation_energy_with_fermi_level_at_valence_band_top_eV": null, "formation_energy_with_fermi_level_in_mid_gap_eV": null}, "structure": {"cell": {"a": 12.531, "b": 5.024, "c": 4.746, "beta": 111.95}, "sites": [["Ba", "2a", 0, 0, 0], ["B", "4i", 0.3481, 0, 0.2873], ["F", "4i", 0.2293, 0, 0.1421], ["F", "4i", 0.4004, 0, 0.0686], ["F", "8j", 0.1153, 0.2711, 0.5345]], "relaxed_in": "r²SCAN", "starting_structure": "a measured one from the Crystallography Open Database"}, "ground_state": {"method": "r²SCAN", "program": "our DFT code", "energy_above_hull_meV_per_atom": 0, "magnetic_order": "none"}, "notes_on_the_results": {"notes": ["The band edges are HSE06's, by our DFT code, 10.6 eV apart. Aligned by the mean electrostatic potential, HSE06's valence-band top lies 1.16 eV below r²SCAN's, and its conduction-band bottom 0.30 eV above r²SCAN's, whose gap is 9.16 eV with the supercell's settings. Unless it is said below, a deep level stays put while those edges move, so its depth changes by that edge's shift.", "The defect's levels aren't settled, since at a charge of −1 a run didn't finish or didn't settle, and at a charge of +2, 0, −3 and −4 the whole cell rearranged. Started from the same rearrangement, the perfect supercell gains nothing that matters in PBEsol, so the rearrangement is the defect's own, and reaches too far for this cell.", "The study goes on without counting those runs of the defect, so none of the numbers below is settled. That leaves no calculated state at a charge of +2, 0, −3 and −4, though one there may be stable. It may lie far lower, so any formation energy below may be far too high, and any charge beyond those that were calculated is a guess. As the Fermi level rises through the gap, the defect's charge goes from 0 to −1, then −2. (0/−1) isn't settled: at a charge of 0, a state that holds its hole may be missing. (−1/−2) lies 9.63 eV above the valence-band top and 1.00 eV below the conduction-band bottom. It isn't known whether the defect can turn positive.", "At a charge of −1, with three unpaired electrons and 98% of the atoms' spin on one Fe, it has 7 F at 2.15 to 2.91 Å, where Ba had 10 F at 2.69 to 2.88 Å (of which 5 F are now 3.57 to 4.05 Å away), and lies 1.5 Å off the site. At a charge of −2, with four unpaired electrons and 96% of the atoms' spin on one Fe, it has 5 F at 2.29 to 3.06 Å, where Ba had 10 F at 2.69 to 2.88 Å (of which 5 F are now 3.08 to 3.92 Å away), and lies 1.1 Å off the site.", "Formation energy, not settled: 3.22 eV with the Fermi level in mid-gap (8.28 eV or less at the valence-band top and −3.10 eV at the conduction-band bottom), under the conditions of growth that favour the defect most, with chemical potentials, counted from the elements at 0 K, of 0.00 eV for Fe and −7.11 eV for Ba, in equilibrium with solid BF₃ from the Materials Project and solid Fe(BF₄)F from our own calculations. Where the energy is below zero, the defect would form until it had moved the Fermi level.", "At a charge of −2 the defect can capture a hole from the valence-band top, which frees 9.63 eV. Its luminescence isn't settled, since its levels aren't, so these numbers are only for information. The atoms then move, by 8.9 amu^½ Å in mass-weighted distance, and give 1.84 eV to phonons, so the emission peaks at 7.79 eV. Of that relaxation, 0.73 eV is the correction for the cell's size, mostly for the ions' polarisation beyond it. The motion and its forces are only those within the cell. By the forces that set off that motion, the phonons' mean energy is 45 meV, and so the Huang–Rhys factor is 41. That makes the band 0.68 eV wide at half its height in the cold, and 0.81 eV at 300 K. The two states' parabolas cross 8.2 eV up, which is the classical barrier to capture without light. Any error in HSE06's gap passes into these energies.", "At a charge of +2, 0, −1, −2, −3 and −4 at least one starting structure didn't settle, or rearranged the whole cell, and is left out. Where Fe has a partly filled d or f shell, its levels are less sure, since r²SCAN misplaces such a shell.", "These further numbers aren't settled. States at a charge of +2, 0, −3 and −4 aren't counted, since the whole cell rearranged. If they are counted, then by r²SCAN's own states, at +2, 0, −1, −2, −3 and −4, (+2/0) lies 3.11 eV above the valence-band top, (0/−1) lies 5.05 eV above the valence-band top, (−2/−4) lies 0.67 eV below the conduction-band bottom and the uncounted state at a charge of −3 misses being stable by 1.92 eV."]}, "run_times": {"this_property": ["Our DFT code, r²SCAN single point (11 atoms, 64 k-points): 7 s on 4 vCPUs (AMD EPYC).", "Our DFT code, HSE06 single point with band energies (11 atoms, 32 k-points, bands at 1 k-point): 20 s on 16 vCPUs (AMD EPYC).", "Our DFT code, r²SCAN single point with band energies (11 atoms, 147 k-points, bands at 4 k-points): 12 s on 4 vCPUs (AMD EPYC).", "Our DFT code, r²SCAN DFPT Γ-point phonons, permittivity and Born charges with their ground state (11 atoms, 64 k-points, further k-points of its own for the field's response): 14 s on 16 vCPUs (AMD EPYC).", "pydefect, finite-size charge corrections, 31 runs: 2 to 3 s each on 4 vCPUs, summing to 70 s.", "Its runs, timed or not, include those on the perfect crystal, and any on an element, but not those behind its hull of competing phases."]}}